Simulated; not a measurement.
{"formula": "FrFeVF6", "space_group": "Imma", "property": "magnetic ground state among collinear orders", "method": {"name": "r²SCAN+U (U = 2.5 eV on Fe and 1 eV on V)", "program": "dft", "known_error": "On oxides and halides with a U in our tests, it told rightly whether a magnet has a net moment or is an antiferromagnet in 158 of 184, missed measured ordered moments by 0.3 μB on average, and gave an order to 10 of 11 that really have none."}, "notes": ["The moments are spins alone, and a site's is that within a sphere whose radius is about 0.4 of its atom's shortest bond.", "The values with spin–orbit coupling rest on a further run, with no atom moved and the spins started along c. All the others leave it out.", "Nearly all the compounds of Fr from which the hull is built are copies of like elements' compounds, so a missing competing phase is likelier than usual.", "In our tests on five chlorides and bromides, the gap in r²SCAN with a U was up to 1.5 eV too narrow. We have tested no fluoride, whose gap may be several eV too narrow."], "caution": "Some of these results are doubtful; see the notes after them.", "structure": {"cell": {"a": 7.337, "b": 7.59, "c": 10.564}, "sites": [["Fr", "4e", 0, 0.25, 0.628], ["Fe", "4c", 0.25, 0.25, 0.25], ["V", "4a", 0, 0, 0], ["F", "4e", 0, 0.25, 0.3245], ["F", "4e", 0, 0.25, 0.9411], ["F", "16j", 0.186, 0.045, 0.123]], "relaxed_in": "r²SCAN+U (U = 2.5 eV on Fe and 1 eV on V)", "starting_structure": "a guess, made by putting other elements into another crystal's structure, with its cell estimated from like compounds, by learned potentials and a fit to DFT's volumes"}, "values": {"magnetic_order": "antiferromagnetic", "kind_of_order_is_decided_in_this_method": true, "net_moment_μB_per_formula_unit": 0.0, "site_moments_μB": {"Fe": [3.45, -3.45], "V": [1.53, -1.53]}, "with_spin_orbit": {"sizes_of_spin_moments_μB": {"Fe": 3.44, "V": 1.53}}, "without_it_on_the_same_k_points": {"sizes_of_spin_moments_μB": {"Fe": 3.45, "V": 1.53}}, "list_of_orders": [{"order": "the ground state's order (spins opposed in all of the Fe–Fe pairs at 3.67 Å, half of the Fe–V pairs at 3.73 Å, all of the V–V pairs at 3.79 Å and none at 6.43 Å)", "energy_meV_per_magnetic_atom": -10.1}, {"order": "spins opposed in all of the Fe–Fe pairs at 3.67 Å, half of the Fe–V pairs at 3.73 Å, all of the V–V pairs at 3.79 Å and all at 6.43 Å", "energy_meV_per_magnetic_atom": -10.1}, {"order": "spins opposed in all of the Fe–Fe pairs at 3.67 Å, half of the Fe–V pairs at 3.73 Å, none of the V–V pairs at 3.79 Å and all at 6.43 Å", "energy_meV_per_magnetic_atom": -8.6}, {"order": "Fe opposed to V (spins opposed in none of the Fe–Fe pairs at 3.67 Å, all of the Fe–V pairs at 3.73 Å, none of the V–V pairs at 3.79 Å and none at 6.43 Å)", "energy_meV_per_magnetic_atom": -4.5}, {"order": "parallel spins", "energy_meV_per_magnetic_atom": 0}]}, "ground_state": {"method": "r²SCAN+U", "program": "dft", "energy_above_hull_meV_per_atom": 0}, "notes_on_the_results": {"notes": ["By their coarse meshes of k-points, the list's energies can be several meV off.", "Spins are opposed in all of the Fe–Fe pairs at 3.67 Å and in half of the Fe–V pairs at 3.73 Å. The spins form (111) layers 1.2 Å apart, two up and two down. The pairs that F bridges at over 140° are V–F–V at 3.79 Å (144°), all opposed.", "This is the lowest state found from 12 collinear starts. The list's distances and energies, per Fe or V atom, are from rougher runs with fewer k-points, on the structure relaxed from parallel spins. With the full k-points, and relaxed only where that promised a gain, this state lies 9.9 meV per Fe or V atom below parallel spins. Relaxing this order promised next to no gain, so its structure is the one to which the parallel start relaxed. The list leaves out further states, from −8.5 up.", "The electrons with a U may settle in several states, and this is the lowest that a search found in this cell."]}}